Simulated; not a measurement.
{"series": "Wet etching by peracetic acid, as an oxidant, with 3 further water molecules: Si–SiH₃, with H or SiH₃ on the centre", "what_changes": "the number of SiH₃ groups on the centre", "about": "These values are gathered from the members' own records, and the series may have further members that aren't given here. A pair of members is compared in the methods that have both. The methods disagree on it if two put it in opposite orders, each by more than any stated margin, and it's otherwise too close to tell if one is within that margin. Signs are counted likewise. A percentage is null where the mean size is within the margin. Agreement between methods doesn't show that they're right.", "quantities": [{"quantity": "the free-energy barrier at 25 °C, in kJ/mol, as the largest rise from the separate reactants, their complex or an intermediate", "methods_and_checks": ["Each cluster is a free molecule, whose name gives the bond that breaks after a dash, or as atoms 1 and 2 of its SMILES, and one step's rate isn't a film's etch rate. The functionals' values are def2-TZVPD single points by PySCF 2.15.1, in SMD water unless another continuum is named, on B3LYP-D4's structures, which a learned potential proposed, and with B3LYP-D4's vibrations. Any CCSD(T) is Psi4 1.11's DLPNO, with MP2's correction to the basis limit and ωB97M-V's solvation. The separate reactants are the cluster alone, and the etchant with its waters, each at 1 mol/L but for water, which is pure. Every method's barrier is along the path whose top is the lowest found by ωB97M-V, though it may start from a minimum beside that path, and every method's highest free energy is on that same path, which needn't be the lowest by the other methods. These calculations missed their check against measurements. ωB97M-V's barriers are 13 kJ/mol (17%) off on average for molecules in water, and order 49 of 53 clearly different pairs rightly, but its differences are about as far off as the measured ones are large. Against films' etch rates it's 27 kJ/mol (30%) off for Si, Ge and their compounds, and 44 (54%) too low for metals' oxides. It orders only 24 of 35 clear pairs of films rightly, and wrongly makes nitride faster than silica in dilute HF, and Ge slower than Si in H₂O₂.", "In our oxidations by peroxides, ωB97M-V is on average 14 kJ/mol (about 12% of the barrier) above CCSD(T) at 100 highest saddles whose O–O is over 1.7 Å, by up to 49, but on average level with it at 292 shorter ones. So a barrier with a long O–O is probably too high, and its choice between two mechanisms with unlike O–O lengths is unreliable.", "The products' complex is the lowest oxidised form that was found, which may lie further steps beyond the last saddle."], "members": [{"member": "SiH₃–SiH₃", "note": "Oxidation in one step.", "ωB97M-V": 117.0, "PBE0-D3(BJ)": 103.9, "r²SCAN-D4": 75.4, "LC-ωPBE-D3(BJ)": 135.6, "CCSD(T)": 115.1, "ωB97M-V in C-PCM": 133.7}, {"member": "SiH(SiH₃)₂–SiH₃", "note": "Oxidation in one step.", "ωB97M-V": 108.2, "PBE0-D3(BJ)": 95.0, "r²SCAN-D4": 67.4, "LC-ωPBE-D3(BJ)": 125.2, "CCSD(T)": 110.8, "ωB97M-V in C-PCM": 121.2}, {"member": "Si(SiH₃)₃–SiH₃", "note": "Oxidation in one step.", "ωB97M-V": 108.0, "PBE0-D3(BJ)": 96.6, "r²SCAN-D4": 69.3, "LC-ωPBE-D3(BJ)": 126.6, "ωB97M-V in C-PCM": 127.4}], "agreement": {"margin": 4.0, "all methods": {"on_each_member's_sign": {"agree": 3, "disagree": 0}, "on_each_pair's_order": {"agree": 2, "disagree": 0, "too_close_to_tell": 1}}, "PBE0-D3(BJ) against ωB97M-V": {"on_each_member's_sign": {"agree": 3, "disagree": 0}, "on_each_pair's_order": {"agree": 2, "disagree": 0, "too_close_to_tell": 1}, "mean_difference": -12.6, "mean_absolute_difference_as_percent_of_the_mean_size": 11.3, "mean_absolute_difference_in_changes_between_members_as_percent_of_their_mean_size": 20.0}, "r²SCAN-D4 against ωB97M-V": {"on_each_member's_sign": {"agree": 3, "disagree": 0}, "on_each_pair's_order": {"agree": 2, "disagree": 0, "too_close_to_tell": 1}, "mean_difference": -40.4, "mean_absolute_difference_as_percent_of_the_mean_size": 36.3, "mean_absolute_difference_in_changes_between_members_as_percent_of_their_mean_size": 32.2}, "LC-ωPBE-D3(BJ) against ωB97M-V": {"on_each_member's_sign": {"agree": 3, "disagree": 0}, "on_each_pair's_order": {"agree": 2, "disagree": 0, "too_close_to_tell": 1}, "mean_difference": 18.1, "mean_absolute_difference_as_percent_of_the_mean_size": 16.3, "mean_absolute_difference_in_changes_between_members_as_percent_of_their_mean_size": 17.8}, "ωB97M-V in C-PCM against ωB97M-V": {"on_each_member's_sign": {"agree": 3, "disagree": 0}, "on_each_pair's_order": {"agree": 2, "disagree": 0, "too_close_to_tell": 1}, "mean_difference": 16.4, "mean_absolute_difference_as_percent_of_the_mean_size": 14.7, "mean_absolute_difference_in_changes_between_members_as_percent_of_their_mean_size": 71.1}, "CCSD(T) against ωB97M-V": {"on_each_member's_sign": {"agree": 2, "disagree": 0}, "on_each_pair's_order": {"agree": 1, "disagree": 0}, "mean_difference": 0.35, "mean_absolute_difference_as_percent_of_the_mean_size": 2.0, "mean_absolute_difference_in_changes_between_members_as_percent_of_their_mean_size": 51.1}}}, {"quantity": "the path's highest free energy above the separate reactants at 25 °C, in kJ/mol", "methods_and_checks": ["Each cluster is a free molecule, whose name gives the bond that breaks after a dash, or as atoms 1 and 2 of its SMILES, and one step's rate isn't a film's etch rate. The functionals' values are def2-TZVPD single points by PySCF 2.15.1, in SMD water unless another continuum is named, on B3LYP-D4's structures, which a learned potential proposed, and with B3LYP-D4's vibrations. Any CCSD(T) is Psi4 1.11's DLPNO, with MP2's correction to the basis limit and ωB97M-V's solvation. The separate reactants are the cluster alone, and the etchant with its waters, each at 1 mol/L but for water, which is pure. Every method's barrier is along the path whose top is the lowest found by ωB97M-V, though it may start from a minimum beside that path, and every method's highest free energy is on that same path, which needn't be the lowest by the other methods. These calculations missed their check against measurements. ωB97M-V's barriers are 13 kJ/mol (17%) off on average for molecules in water, and order 49 of 53 clearly different pairs rightly, but its differences are about as far off as the measured ones are large. Against films' etch rates it's 27 kJ/mol (30%) off for Si, Ge and their compounds, and 44 (54%) too low for metals' oxides. It orders only 24 of 35 clear pairs of films rightly, and wrongly makes nitride faster than silica in dilute HF, and Ge slower than Si in H₂O₂.", "In our oxidations by peroxides, ωB97M-V is on average 14 kJ/mol (about 12% of the barrier) above CCSD(T) at 100 highest saddles whose O–O is over 1.7 Å, by up to 49, but on average level with it at 292 shorter ones. So a barrier with a long O–O is probably too high, and its choice between two mechanisms with unlike O–O lengths is unreliable.", "The products' complex is the lowest oxidised form that was found, which may lie further steps beyond the last saddle."], "members": [{"member": "SiH₃–SiH₃", "ωB97M-V": 117.0, "PBE0-D3(BJ)": 103.9, "r²SCAN-D4": 75.4, "LC-ωPBE-D3(BJ)": 135.6, "CCSD(T)": 115.1, "ωB97M-V in C-PCM": 133.7}, {"member": "SiH(SiH₃)₂–SiH₃", "ωB97M-V": 108.2, "PBE0-D3(BJ)": 95.0, "r²SCAN-D4": 67.4, "LC-ωPBE-D3(BJ)": 125.2, "CCSD(T)": 110.8, "ωB97M-V in C-PCM": 121.2}, {"member": "Si(SiH₃)₃–SiH₃", "ωB97M-V": 108.0, "PBE0-D3(BJ)": 96.6, "r²SCAN-D4": 69.3, "LC-ωPBE-D3(BJ)": 126.6, "ωB97M-V in C-PCM": 127.4}], "agreement": {"margin": 4.0, "all methods": {"on_each_member's_sign": {"agree": 3, "disagree": 0}, "on_each_pair's_order": {"agree": 2, "disagree": 0, "too_close_to_tell": 1}}, "PBE0-D3(BJ) against ωB97M-V": {"on_each_member's_sign": {"agree": 3, "disagree": 0}, "on_each_pair's_order": {"agree": 2, "disagree": 0, "too_close_to_tell": 1}, "mean_difference": -12.6, "mean_absolute_difference_as_percent_of_the_mean_size": 11.3, "mean_absolute_difference_in_changes_between_members_as_percent_of_their_mean_size": 20.0}, "r²SCAN-D4 against ωB97M-V": {"on_each_member's_sign": {"agree": 3, "disagree": 0}, "on_each_pair's_order": {"agree": 2, "disagree": 0, "too_close_to_tell": 1}, "mean_difference": -40.4, "mean_absolute_difference_as_percent_of_the_mean_size": 36.3, "mean_absolute_difference_in_changes_between_members_as_percent_of_their_mean_size": 32.2}, "LC-ωPBE-D3(BJ) against ωB97M-V": {"on_each_member's_sign": {"agree": 3, "disagree": 0}, "on_each_pair's_order": {"agree": 2, "disagree": 0, "too_close_to_tell": 1}, "mean_difference": 18.1, "mean_absolute_difference_as_percent_of_the_mean_size": 16.3, "mean_absolute_difference_in_changes_between_members_as_percent_of_their_mean_size": 17.8}, "ωB97M-V in C-PCM against ωB97M-V": {"on_each_member's_sign": {"agree": 3, "disagree": 0}, "on_each_pair's_order": {"agree": 2, "disagree": 0, "too_close_to_tell": 1}, "mean_difference": 16.4, "mean_absolute_difference_as_percent_of_the_mean_size": 14.7, "mean_absolute_difference_in_changes_between_members_as_percent_of_their_mean_size": 71.1}, "CCSD(T) against ωB97M-V": {"on_each_member's_sign": {"agree": 2, "disagree": 0}, "on_each_pair's_order": {"agree": 1, "disagree": 0}, "mean_difference": 0.35, "mean_absolute_difference_as_percent_of_the_mean_size": 2.0, "mean_absolute_difference_in_changes_between_members_as_percent_of_their_mean_size": 51.1}}}, {"quantity": "the free energy of the whole reaction with the neutral reagent, between separate molecules with no explicit water at 25 °C, in kJ/mol", "methods_and_checks": ["Each cluster is a free molecule, whose name gives the bond that breaks after a dash, or as atoms 1 and 2 of its SMILES, and one step's rate isn't a film's etch rate. The functionals' values are def2-TZVPD single points by PySCF 2.15.1, in SMD water unless another continuum is named, on B3LYP-D4's structures, which a learned potential proposed, and with B3LYP-D4's vibrations. Any CCSD(T) is Psi4 1.11's DLPNO, with MP2's correction to the basis limit and ωB97M-V's solvation. The separate reactants are the cluster alone, and the etchant with its waters, each at 1 mol/L but for water, which is pure.", "Against eight measured equilibria, ωB97M-V's net reactions are 28 kJ/mol (109%) too favourable for the four in which HF replaces a borate's OH, and 6 (47%) off on average for the rest."], "members": [{"member": "SiH₃–SiH₃", "ωB97M-V": -506.0, "PBE0-D3(BJ)": -476.6, "r²SCAN-D4": -483.1, "LC-ωPBE-D3(BJ)": -495.3, "CCSD(T)": -512.7, "ωB97M-V in C-PCM": -506.3}, {"member": "SiH(SiH₃)₂–SiH₃", "ωB97M-V": -481.3, "PBE0-D3(BJ)": -452.6, "r²SCAN-D4": -458.5, "LC-ωPBE-D3(BJ)": -471.6, "CCSD(T)": -486.4, "ωB97M-V in C-PCM": -481.4}, {"member": "Si(SiH₃)₃–SiH₃", "ωB97M-V": -468.3, "PBE0-D3(BJ)": -439.6, "r²SCAN-D4": -445.5, "LC-ωPBE-D3(BJ)": -458.2, "CCSD(T)": -472.4, "ωB97M-V in C-PCM": -468.4}], "agreement": {"margin": 4.0, "all methods": {"on_each_member's_sign": {"agree": 3, "disagree": 0}, "on_each_pair's_order": {"agree": 3, "disagree": 0}}, "PBE0-D3(BJ) against ωB97M-V": {"on_each_member's_sign": {"agree": 3, "disagree": 0}, "on_each_pair's_order": {"agree": 3, "disagree": 0}, "mean_difference": 28.9, "mean_absolute_difference_as_percent_of_the_mean_size": 6.0, "mean_absolute_difference_in_changes_between_members_as_percent_of_their_mean_size": 1.9}, "r²SCAN-D4 against ωB97M-V": {"on_each_member's_sign": {"agree": 3, "disagree": 0}, "on_each_pair's_order": {"agree": 3, "disagree": 0}, "mean_difference": 22.8, "mean_absolute_difference_as_percent_of_the_mean_size": 4.7, "mean_absolute_difference_in_changes_between_members_as_percent_of_their_mean_size": 0.3}, "LC-ωPBE-D3(BJ) against ωB97M-V": {"on_each_member's_sign": {"agree": 3, "disagree": 0}, "on_each_pair's_order": {"agree": 3, "disagree": 0}, "mean_difference": 10.2, "mean_absolute_difference_as_percent_of_the_mean_size": 2.1, "mean_absolute_difference_in_changes_between_members_as_percent_of_their_mean_size": 2.7}, "CCSD(T) against ωB97M-V": {"on_each_member's_sign": {"agree": 3, "disagree": 0}, "on_each_pair's_order": {"agree": 3, "disagree": 0}, "mean_difference": -5.3, "mean_absolute_difference_as_percent_of_the_mean_size": 1.1, "mean_absolute_difference_in_changes_between_members_as_percent_of_their_mean_size": 6.9}, "ωB97M-V in C-PCM against ωB97M-V": {"on_each_member's_sign": {"agree": 3, "disagree": 0}, "on_each_pair's_order": {"agree": 3, "disagree": 0}, "mean_difference": -0.167, "mean_absolute_difference_as_percent_of_the_mean_size": 0.0, "mean_absolute_difference_in_changes_between_members_as_percent_of_their_mean_size": 0.5}}}]}